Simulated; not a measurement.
{"formula": "Na3YSc2Se6", "space_group": "C2/m", "property": "orbital make-up of the electronic states", "method": {"name": "r²SCAN, with Löwdin's projections of the states", "program": "our DFT code", "known_error": "In our tests on 61 crystals, our DFT code and VASP agreed within 0.05 eV on a centre and 1 point on a share nine times in ten, but another choice of orbitals often changes a share by 10 to 60% of itself, and typically moves a centre by 0.1 eV, or by 0.3 for an early metal's d and 0.7 for a metal's p."}, "notes": ["Our DFT code projects the states on free atoms' orbitals, made orthogonal by Löwdin's method, and our own script averages over energy, so counts and shares are approximate.", "A shell's centre is the mean energy of the middle 80% of its filled states, over all its element's atoms, and its marks are the means around their 10% and 90% points. Its count includes its share of the bonds, so a formally empty shell has one too.", "Energies are from the valence-band top, and states are counted down to −17 eV. A shell may have gaps between its marks, so its centre is a mean and needn't be a level. Weight in a distant band can pull a mark far out, and the centre too.", "The shares of the highest filled and the lowest empty state are means over any states that are degenerate with them. Those within 0.3 eV can differ, since a flatter band nearby can outweigh that state.", "The rest of the states lies in shells that aren't named, such as most elements' outer s, or in no orbital, as between the atoms. Most metals' empty p shells aren't projected on, so their neighbours' counts and shares take in part of that weight.", "The d shells of Y and Sc are wide enough to take in part of the neighbours' states, so their weight in the filled states can be too high.", "These states are calculated without spin–orbit coupling, which would split Se 4p.", "The remaining notes are on the crystal's structure and ground state.", "The gap in r²SCAN is typically 20 to 30% too narrow, by our tests."], "values": {"filled_shells": {"Y 4d": {"electrons_per_atom": 1.8, "centre_eV": null, "lower_mark_eV": null, "upper_mark_eV": -1.3}, "Sc 3d": {"electrons_per_atom": 1.6, "centre_eV": null, "lower_mark_eV": null, "upper_mark_eV": -1.2}, "Se 4p": {"electrons_per_atom": 4.9, "centre_eV": -1.92, "lower_mark_eV": -3.2, "upper_mark_eV": -0.8}}, "shares_within_0.3_eV_of_the_valence_band_top_percent": {"Se 4p": 96, "Sc 3d": 2, "Y 4d": 1, "the rest": 1}, "shares_within_0.3_eV_of_the_conduction_band_bottom_percent": {"Sc 3d": 67, "Y 4d": 17, "Se 4p": 7, "the rest": 8}, "shares_of_the_highest_filled_state_percent": {"Se 4p": 99, "the rest": 1}, "shares_of_the_lowest_empty_state_percent": {"Sc 3d": 66, "Y 4d": 20, "Se 4p": 5, "the rest": 9}}, "structure": {"cell": {"a": 6.923, "b": 11.995, "c": 7.275, "beta": 108.55}, "sites": [["Na", "2a", 0, 0, 0], ["Na", "4g", 0, 0.3356, 0], ["Y", "2d", 0, 0.5, 0.5], ["Sc", "4h", 0, 0.1671, 0.5], ["Se", "4i", 0.229, 0, 0.7234], ["Se", "8j", 0.2474, 0.3273, 0.7231]], "relaxed_in": "r²SCAN", "starting_structure": "a calculated one from the Alexandria database"}, "ground_state": {"method": "r²SCAN", "program": "our DFT code", "energy_above_hull_meV_per_atom": 7, "magnetic_order": "none"}, "notes_on_the_results": {"notes": ["Part of Y 4d lies far down, among the s bands, which pull its lower mark down to −11.3 eV, and can pull its centre too, which comes out at −3.07 eV, so neither is given as a value.", "Part of Sc 3d lies far down, among the s bands, which pull its lower mark down to −7.7 eV, and can pull its centre too, which comes out at −2.14 eV, so neither is given as a value."]}, "run_times": {"this_property": ["Our DFT code, r²SCAN single point with density of states (12 atoms, 100 k-points, 800-point k-mesh for the density of states): 68 s on 16 vCPUs (Intel Xeon)."]}}